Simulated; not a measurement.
{"formula": "CaMoO3", "space_group": "P2_1/c", "property": "band gap and magnetic moments under pressure", "method": {"name": "r²SCAN+U (U = 2.7 eV on Mo), from cells of slightly less and more volume with the shape and atoms relaxed, at 0 K", "program": "dft", "known_error": "In our tests of r²SCAN on nine mostly stiff crystals without moments, the gap's dE/d ln V was on average 1.0 eV from the measured one and its dE/dP 7 meV per GPa, though a soft crystal's error per GPa can be many times that, and those tests say nothing of a magnet's slopes."}, "notes": ["The remaining notes are on the crystal's structure and ground state.", "The gap in r²SCAN+U may be too narrow, but a U on Mo or W can also open a gap in a crystal that is really a metal.", "r²SCAN+U can choose the wrong magnetic order, or give one to a crystal that really has none.", "With a U, an order of the d orbitals can distort a crystal far more than it really does."], "caution": "Some of these results are doubtful; see the notes after them.", "values": {"gap_slope_with_pressure_meV_per_GPa": -1.3, "gap_slope_with_log_volume_eV": 0.23, "least_direct_gap_slope_with_log_volume_eV": 0.39, "log_moment_slope_with_log_volume": 0.37, "hydrostatic_bulk_modulus_GPa": 179}, "structure": {"cell": {"a": 7.711, "b": 5.466, "c": 5.692, "beta": 90.03}, "sites": [["Ca", "4e", 0.2498, 0.0164, 0.4458], ["Mo", "2a", 0, 0, 0], ["Mo", "2b", 0.5, 0, 0], ["O", "4e", 0.0518, 0.1933, 0.7089], ["O", "4e", 0.2497, 0.5951, 0.5308], ["O", "4e", 0.4514, 0.2037, 0.6957]], "relaxed_in": "r²SCAN+U (U = 2.7 eV on Mo)", "starting_structure": "a measured one from the Crystallography Open Database"}, "ground_state": {"method": "r²SCAN+U", "program": "dft", "energy_above_hull_meV_per_atom": 0, "band_gap_eV": 1.18, "magnetic_order": "antiferromagnetic"}, "notes_on_the_results": {"notes": ["With 2% less and more volume (steps of 0.02 in ln V), and the shape and atoms relaxed, in the same magnetic order, the pressure changes by +3.72 and −3.43 GPa, which is a bulk modulus of 179 GPa. Each 1% of volume changes a by 0.33%, b by 0.40% and c by 0.27%, and the angles too.", "The r²SCAN+U gap changes by −4 meV when squeezed and by +5 meV when stretched, so dE/d ln V is 0.23 eV and dE/dP is −1.3 meV per GPa.", "The least direct gap changes by −8 meV when squeezed and by +7 meV when stretched, so its dE/d ln V is 0.39 eV and its dE/dP is −2.2 meV per GPa.", "The integral of the spin density's size, which is 0.38 μB per atom, changes by −0.73% when squeezed and by +0.74% when stretched, so d ln m/d ln V is 0.37.", "A slope of under 1 eV in the volume is within the method's error, so even its sign is unsure.", "The remaining notes are on the crystal's structure and ground state.", "The crystal's structure is within 0.1 Å of space group Pnma.", "The crystal's relaxation began in space group Pnma with 20 atoms in the primitive cell, and didn't keep that symmetry."]}, "run_times": {"this_property": ["r²SCAN+U relaxation in a fixed cell, 7 runs (20 atoms, 160 k-points, spin-polarised): from 52 s (1 step) to 5.1 min (5 steps) on 16 vCPUs, summing to 20 min.", "r²SCAN+U single point with band energies, 3 runs (20 atoms, 160 k-points, spin-polarised): from 48 s (bands at 83 k-points) to 61 s (bands at 82 k-points) on 16 vCPUs (AMD EPYC), summing to 2.6 min.", "Together these used 6.1 vCPU-hours."]}}